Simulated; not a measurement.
{"formula": "ScGe2TaO8", "space_group": "I-4m2", "property": "dielectric response", "method": {"name": "r²SCAN perturbation theory, at 0 K", "program": "dft", "known_error": "In our tests against measurements, in r²SCAN, electronic permittivities under 5, in transition metals' compounds, were typically 10% off (4 crystals), and static ones under 20 were 4% off (85, mostly measured at room temperature)."}, "notes": ["The indices and the reflectance, at normal incidence, hold well below the gap and above the vibrations, and the polarisability is by Clausius and Mossotti's relation. A single permittivity is a mean over directions, and the single index and the reflectance follow from the mean electronic permittivity. The principal indices are listed lowest first, and the birefringence is their spread.", "Tensors have x along a and y in the plane of a and b, and a Born tensor is that of the atom at its site's listed position, with a row for each direction of the field. An element's sites are numbered in the structure's order.", "The listed frequencies are harmonic, at Γ and transverse, with each degenerate set given once. Stability away from Γ wasn't calculated.", "The static permittivity is for a cell that keeps its shape, so it leaves out any part from a piezoelectric strain.", "The values leave out spin–orbit coupling.", "The remaining notes are on the crystal's structure and ground state.", "In a wide-gap oxide of Ti, V, Nb, Ta, Mo or W, the gap in r²SCAN is typically 0 to 15% below the measured edge of absorption, by our tests."], "values": {"static_permittivity": 16.2, "electronic_permittivity": 4.36, "ionic_permittivity": 11.8, "refractive_index": 2.09, "principal_refractive_indices": [2.048, 2.048, 2.162], "birefringence": 0.114, "reflectance_below_the_gap": 0.124, "electronic_polarisability_Å3_per_formula_unit": 16.9, "static_permittivity_tensor": [[16.9, 0, 0], [0, 16.9, 0], [0, 0, 14.8]], "electronic_permittivity_tensor": [[4.2, 0, 0], [0, 4.2, 0], [0, 0, 4.68]], "born_charges_e": [{"site": "Sc", "mean": 4.11, "tensor": [[4.52, 0, 0], [0, 4.52, 0], [0, 0, 3.29]]}, {"site": "Ge1", "mean": 4.0, "tensor": [[3.92, 0, 0], [0, 3.92, 0], [0, 0, 4.16]]}, {"site": "Ge2", "mean": 3.43, "tensor": [[2.81, 0, 0], [0, 2.81, 0], [0, 0, 4.67]]}, {"site": "Ta", "mean": 6.38, "tensor": [[6.6, 0, 0], [0, 6.6, 0], [0, 0, 5.95]]}, {"site": "O1", "mean": -2.36, "tensor": [[-3.86, 0, 0.69], [0, -1.24, 0], [0.57, 0, -1.98]]}, {"site": "O2", "mean": -2.12, "tensor": [[-2.71, 0, 0.1], [0, -1.12, 0], [-0.12, 0, -2.54]]}], "infrared_active_frequencies_cm-1": [156, 180, 186, 238, 267, 269, 312, 340, 369, 437, 437, 537, 712, 797, 819, 899], "permittivity_that_each_adds": [0.0, 0.08, 0.2, 6.51, 0.03, 2.53, 0.07, 0.38, 0.22, 0.0, 0.4, 0.07, 1.11, 0.02, 0.23, 0.01], "other_optical_frequencies_cm-1": [110, 208, 231, 377, 380, 538, 885, 938], "highest_polar_longitudinal_frequency_cm-1": 913}, "structure": {"cell": {"a": 6.572, "c": 6.209}, "sites": [["Sc", "2a", 0, 0, 0], ["Ge", "2b", 0, 0, 0.5], ["Ge", "2c", 0, 0.5, 0.25], ["Ta", "2d", 0, 0.5, 0.75], ["O", "8i", 0.1965, 0, 0.3125], ["O", "8i", 0.3163, 0, 0.9526]], "relaxed_in": "r²SCAN", "starting_structure": "a calculated one from the Alexandria database"}, "ground_state": {"method": "r²SCAN", "program": "dft", "energy_above_hull_meV_per_atom": 76, "magnetic_order": "none"}, "notes_on_the_results": {"notes": ["Of the 11.8 that the ions add to the mean permittivity, 6.51 comes from the vibration at 238 cm⁻¹ (kinetic energy 70% O and 25% Ta), 2.53 from that at 269 cm⁻¹ (45% O, 30% Sc and 16% Ta) and 1.11 from that at 712 cm⁻¹ (87% O and 13% Ge). The lowest vibration that adds 0.1 or more is at 186 cm⁻¹ (86% O), and adds 0.20. The polar vibrations' mean frequency, weighted by what each adds and taken over inverse squares, is 266 cm⁻¹.", "The lowest optical vibration's kinetic energy is 100% O, and the highest one's 100% O."]}, "run_times": {"this_property": ["r²SCAN DFPT Γ-point phonons, permittivity and Born charges with their ground state (12 atoms, 4×4×4 k-mesh, further k-points of its own for the field's response): 39 s on 16 vCPUs (Intel Xeon)."]}}